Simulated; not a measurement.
{"formula": "Li2ScIO6", "space_group": "R3", "property": "effective masses", "method": {"name": "r²SCAN without spin–orbit coupling or phonons, as the bare bands' conductivity masses, averaged over each edge's carriers at 300 K", "program": "The DFT code and BoltzTraP2 26.3.1", "known_error": "We have no test on bands as narrow as its holes', whose masses depend strongly on the functional, and whose real carriers often hop as small polarons, while in our tests the electrons' masses of 12 semiconductors were 8% off HSE06's."}, "notes": ["A carrier's mass is the harmonic mean over directions.", "The distance to the next band is the least at one k-point, among the states within 0.1 eV of the edge.", "Coordinates of k are in the reciprocal axes of the conventional cell.", "The remaining notes are on the crystal's structure and ground state.", "The gap in r²SCAN is typically 20 to 30% too narrow, by our tests."], "values": {"electron_mass_mₑ": 1.1, "electron_masses_by_direction_mₑ": {"in the ab plane": 1.2, "along c": 0.98}, "electron_density_of_states_mass_mₑ": 2.4, "effective_density_of_conduction_states_at_300_K_per_cm3": 9.4e+19, "conduction_bottom_at": "zone-boundary point k = (0, 0.5, 1)", "distance_to_the_next_conduction_band_eV": 2.31, "hole_mass_mₑ": 4.8, "hole_masses_by_direction_mₑ": {"in the ab plane": 6.1, "along c": 3.4}, "hole_density_of_states_mass_mₑ": 15, "effective_density_of_valence_states_at_300_K_per_cm3": 1.4e+21, "valence_top_at": "near k = (0.28, 0.08, 0.38)", "distance_to_the_next_valence_band_eV": 0.0}, "structure": {"cell": {"a": 5.124, "c": 13.735}, "sites": [["Li", "3a", 0, 0, 0], ["Li", "3a", 0, 0, 0.4889], ["Sc", "3a", 0, 0, 0.2123], ["I", "3a", 0, 0, 0.706], ["O", "9b", 0.0116, 0.3794, 0.4465], ["O", "9b", 0.0502, 0.6836, 0.2892]], "relaxed_in": "r²SCAN", "starting_structure": "a calculated one from the Alexandria database"}, "ground_state": {"method": "r²SCAN", "program": "dft", "energy_above_hull_meV_per_atom": 0, "magnetic_order": "none"}, "run_times": {"this_property": ["r²SCAN single point with band energies, 2 runs (10 atoms, 98 k-points): 8 s (bands at 1 k-point) and 15 s (bands at 90 k-points) on 4 vCPUs (Intel Xeon).", "r²SCAN single point with band energies, 4 runs (10 atoms, 98 k-points): from 7 s (bands at 295 k-points) to 21 s (bands at 320 k-points) on 16 vCPUs (Intel Xeon), summing to 53 s.", "BoltzTraP2, band interpolation and Boltzmann transport (10 atoms, 6 bands, 616 irreducible k-points): 11 s on 4 vCPUs (AMD EPYC).", "Together these used 16 vCPU-minutes."]}}